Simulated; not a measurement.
{"reaction": "HfCl3(OSiH3) → HfCl3 + OSiH3", "what": "Loss of OSiH3 from trichloro(siloxo)hafnium as a radical, in the gas", "ligands": {"OSiH3": "siloxo"}, "about": "Each species is calculated as one uncharged molecule in vacuum, in its lowest form found, whatever its form in a real solid, liquid or vapour. Molecules are chosen to fill series, and some have never been made.", "series": ["Loss of OSiH3 from MCl3(OSiH3) as a radical, in the gas", "Loss of X from HfCl3X as a radical, in the gas"], "method": {"program": "The DFT code, in Gaussian basis sets, with all electrons and scalar relativity (X2C).", "structures": "Shapes, conformers and spins were searched with the learned potential OrbMol-v2. The lowest few of each spin were then relaxed in PBE0-D3(BJ), which also gave the harmonic vibrations. That used x2c-TZVPPall on C and H, and the energies' basis on other atoms.", "energies": "Single points on those structures, each with a search for lower electronic states, in x2c-TZVPPall (quadruple zeta from K on) with added diffuse functions, and with no counterpoise correction. Open shells are unrestricted, and so is a singlet where that lowers it. Each species has the spin that is lowest in ωB97M-V, which is the main method. ωB97M(2) is a double hybrid. Its second-order term can fail badly for a partly filled d shell, above all in the first row.", "CCSD(T)": "On restricted Hartree–Fock orbitals, in x2c-TZVPPall, plus MP2's change on going to x2c-QZVPPall with added diffuse functions. Hf to Hg instead have cc-pwCVTZ-PP and cc-pwCVQZ-PP, with core potentials. The valence is correlated, with any shells just under it, and the rest is frozen. It isn't extrapolated to a complete basis.", "thermal_terms": "An ideal gas at 1 bar, of rigid rotors with PBE0-D3(BJ)'s unscaled harmonic vibrations. The entropy of modes under about 100 cm⁻¹ is damped by Grimme's formula. Only one conformer counts, so entropies and free energies of floppy molecules are rough. All the methods share these terms, and the spin–orbit shift.", "charges_and_bond_orders": "Intrinsic charges and spin populations come from the DFT code's own form of intrinsic atomic orbitals, and bond orders are Wiberg–Mayer indices in similar orbitals.", "spin_orbit_coupling": "Its shift is that of self-consistent two-component PBE0, in a triple-zeta basis with spin–orbit core potentials on heavy atoms. A light degenerate radical has its first-order lowering instead, and a free F, Cl or Br atom has its hydride's shift plus that lowering (an atom's from the DFT code's built-in PBE atom)."}, "check_against_measurements": "This reaction counts as unchecked, as the check had too few cases like it. On 30 measured transition metals' bond enthalpies (nearly all to F, Cl or methyl, and none of them to Zr or Hf), ωB97M-V is off by a mean of 18 kJ/mol (4.8%), and passes the marks that were set beforehand.", "check_of_the_search": "Of 139 random reactions that were searched again, with 2.5 times the effort and other random starts, 0 of 263 species and 2 of 32 saddles came out over 4 kJ/mol lower. The largest fall in a barrier was 41 kJ/mol (13%). The reaction enthalpies moved by a mean of 0.1 kJ/mol (0.04%). That leaves out 1 whose repeat hadn't ended.", "products_less_reactants": {"enthalpy_at_298_K_kJ_per_mol": {"ωB97M-V": 577.3, "PBE0-D3(BJ)": 562.8, "r²SCAN-D4": 562.0, "ωB97M(2)": 586.1, "CCSD(T)": 595.0}, "agreement": "The 5 values agree on its sign. They span 33 kJ/mol, or 6% of ωB97M-V's.", "its_parts_kJ_per_mol": {"ωB97M-V electronic energy": 588.2, "spin–orbit shift": -1.3, "PBE0-D3(BJ) zero-point energy": -10.2, "heating to 298 K": 0.6}, "PBE0-D3(BJ)_entropy_at_298_K_J_per_mol_K": 165, "ωB97M-V_Gibbs_energy_at_1_bar_kJ_per_mol": {"298 K": 528, "500 K": 493, "700 K": 457}, "D3(BJ)_dispersion's_part_of_PBE0's_value_kJ_per_mol": 9.1}, "the_broken_bond_in_PBE0-D3(BJ)": {"ligand": "OSiH3", "distances_Å": {"Hf–O": 1.886}, "bond_order": 1.08, "relaxed_force_constant_N_per_m": 449, "ligand's_intrinsic_charge_e": -0.32, "ligand's_Bader_charge_e": -0.61, "electronic_energy_to_part_the_unrelaxed_fragments_kJ_per_mol": 600, "their_relaxation_afterwards_kJ_per_mol": {"the rest": -24, "the ligand": -4}}, "ceilings_on_the_rate": {"method": "A rough ceiling, as no path was searched: the equilibrium constant, times the rate at which the two products would rejoin if every collision of hard spheres 5 Å across did so, and at most kT/h. A barrier to rejoining, a change of spin or the need to line up makes the real rate lower, perhaps by powers of ten. It's the forward rate alone, in the high-pressure limit, so a small molecule at a reactor's pressure can be far slower, and a surface far faster. The rates aren't checked against measurements, and an error of 10 kJ/mol changes one 8-fold at 300 °C. The methods share their entropies, whose error can be tenfold too, and isn't in the spread.", "200 °C": {"log10_of_the_rate_per_s": {"ωB97M-V": -45.1, "PBE0-D3(BJ)": -43.5, "r²SCAN-D4": -43.4, "ωB97M(2)": -46.1, "CCSD(T)": -47.1}, "spread_across_methods_in_powers_of_ten": 3.6, "in_ωB97M-V": {"set_by": "the products' parting", "ΔH_kJ_per_mol": 576, "log10_of_the_prefactor_of_exp(−ΔH/RT)_per_s": 18.4}}, "300 °C": {"log10_of_the_rate_per_s": {"ωB97M-V": -34.0, "PBE0-D3(BJ)": -32.7, "r²SCAN-D4": -32.6, "ωB97M(2)": -34.8, "CCSD(T)": -35.6}, "spread_across_methods_in_powers_of_ten": 3.0, "in_ωB97M-V": {"set_by": "the products' parting", "ΔH_kJ_per_mol": 575, "log10_of_the_prefactor_of_exp(−ΔH/RT)_per_s": 18.4}}, "400 °C": {"log10_of_the_rate_per_s": {"ωB97M-V": -26.2, "PBE0-D3(BJ)": -25.0, "r²SCAN-D4": -25.0, "ωB97M(2)": -26.8, "CCSD(T)": -27.5}, "spread_across_methods_in_powers_of_ten": 2.6, "in_ωB97M-V": {"set_by": "the products' parting", "ΔH_kJ_per_mol": 573, "log10_of_the_prefactor_of_exp(−ΔH/RT)_per_s": 18.3}}}, "species": [{"species": "HfCl3(OSiH3)", "name": "trichloro(siloxo)hafnium", "formula": "H3Cl3HfOSi", "spin": "singlet", "starts_relaxed": {"by the learned potential": 16, "by DFT, until clearly higher": 2}, "in_PBE0-D3(BJ)": {"bonds_to_the_centre": [{"ligand": "Cl", "count": 3, "distances_Å": {"Hf–Cl": 2.319}, "bond_order": 1.03, "relaxed_force_constant_N_per_m": 250, "ligand's_intrinsic_charge_e": -0.34}, {"ligand": "OSiH3", "count": 1, "distances_Å": {"Hf–O": 1.886}, "bond_order": 1.08, "relaxed_force_constant_N_per_m": 449, "ligand's_intrinsic_charge_e": -0.32}], "angles_degrees": {"Cl–Hf–Cl": [110, 111], "Cl–Hf–O": [108, 109]}, "centre's_charge_e": {"intrinsic": 1.35, "Bader": 2.5}, "dipole_moment_D": 1.93, "highest_filled_level_eV": -9.39, "orbital_gap_eV": 7.87, "zero_point_energy_kJ_per_mol": 85.8, "entropy_at_298_K_J_per_mol_K": 433, "strongest_harmonic_infrared_bands_[cm⁻¹,km/mol]": [[389, 170], [720, 101], [953, 850], [1047, 385], [2239, 288]], "atoms_Å": "Hf 0.000 0.000 0.000; Cl 1.799 0.296 1.433; Cl -1.386 1.859 0.043; Cl -1.188 -1.909 0.566; Si 1.247 -0.382 -3.287; O 0.660 -0.207 -1.755; H 0.746 0.737 -4.120; H 2.727 -0.358 -3.234; H 0.775 -1.677 -3.833"}}, {"species": "HfCl3", "name": "hafnium trichloride", "formula": "Cl3Hf", "spin": "doublet", "⟨S²⟩_in_ωB97M-V": 0.751, "starts_relaxed": {"by the learned potential": 16, "by DFT, until clearly higher": 5}, "in_PBE0-D3(BJ)": {"bonds_to_the_centre": [{"ligand": "Cl", "count": 3, "distances_Å": {"Hf–Cl": 2.307}, "bond_order": 1.06, "relaxed_force_constant_N_per_m": 251, "ligand's_intrinsic_charge_e": -0.33}], "angles_degrees": {"Cl–Hf–Cl": [120]}, "centre's_charge_e": {"intrinsic": 1.0, "Bader": 1.93}, "centre's_intrinsic_spin_population": 1.05, "dipole_moment_D": 0.0, "highest_filled_level_eV": -6.13, "orbital_gap_eV": 3.63, "zero_point_energy_kJ_per_mol": 8.3, "entropy_at_298_K_J_per_mol_K": 347, "strongest_harmonic_infrared_bands_[cm⁻¹,km/mol]": [[393, 173]], "atoms_Å": "Hf 0.000 0.000 0.000; Cl 0.525 -2.243 0.124; Cl -2.089 0.659 -0.722; Cl 1.567 1.585 0.594"}}, {"species": "OSiH3", "name": "siloxyl radical", "formula": "H3OSi", "smiles": "[O][SiH3]", "spin": "doublet", "⟨S²⟩_in_ωB97M-V": 0.754}], "run_times": ["search over shapes, conformers and spins, with the learned potential OrbMol-v2, 3 runs (4 to 9 atoms): 13 to 27 s each on 4 vCPUs (AMD EPYC).", "PBE0-D3(BJ) relaxations and vibrations, in the DFT code (9 atoms): 302 s on 8 vCPUs (AMD EPYC).", "single points in four functionals, with PBE0's charges and bond orders, in the DFT code (9 atoms): 90 s on 8 vCPUs (AMD EPYC).", "PBE0-D3(BJ) relaxations and vibrations, in the DFT code, 2 runs (4 to 5 atoms): 57 to 500 s each on 4 vCPUs (AMD EPYC).", "single points in four functionals, with PBE0's charges and bond orders, in the DFT code, 2 runs (4 to 5 atoms): 24 to 69 s each on 4 vCPUs (AMD EPYC).", "PBE0 single points without and with spin–orbit coupling, in the DFT code, 3 runs (4 to 9 atoms): 15 to 28 s each on 4 vCPUs (AMD EPYC).", "CCSD(T) in a triple-zeta basis, and MP2 in a quadruple-zeta one, in the DFT code (9 atoms): 104 s on 16 vCPUs (AMD EPYC).", "CCSD(T) in a triple-zeta basis, and MP2 in a quadruple-zeta one, in the DFT code (4 atoms): 118 s on 8 vCPUs (AMD EPYC).", "CCSD(T) in a triple-zeta basis, and MP2 in a quadruple-zeta one, in the DFT code (5 atoms): 19 s on 4 vCPUs (AMD EPYC).", "PBE0-D3(BJ) single points of the two unrelaxed fragments, in the DFT code (4 atoms): 16 s on 4 vCPUs (AMD EPYC)."]}